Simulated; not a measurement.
{"molecule": "BMe2(dmae)", "what": "How (2-dimethylaminoethoxy)dimethylborane ionises, takes up an electron and breaks into ions, in the gas", "formula": "C6H16BNO", "ligands": {"Me": "methyl", "dmae": "2-dimethylaminoethoxo"}, "about": "Each species is calculated as one molecule in vacuum, in its lowest form found. Molecules are chosen to fill series, and some have never been made.", "series": ["The ions of MMe2(dmae), in the gas", "The ions of BMe2X, in the gas", "Ions by the loss of Me from MMe2(dmae), in the gas", "Ions by the loss of Me from BMe2X, in the gas", "Ions by the loss of dmae from MMe2(dmae), in the gas", "Ions by the loss of X from BMe2X, in the gas"], "method": {"program": "PySCF 2.15.1, with density fitting. Our own code converges most of its orbitals, by direct minimisation, moves the atoms, and does some of its sums in a faster order.", "structures": "Relaxed in ωB97X-D3(BJ) and def2-TZVP (def2-SVP on C and H past 12 atoms), with core potentials beyond Kr, and with diffuse s and p functions for an anion. Differences of its forces gave the harmonic vibrations. Hirshfeld's charges and spins rest on spherical, spin-restricted Hartree–Fock atoms in their ground configurations, with fractional fillings.", "search": "A neutral's shapes, conformers and spins were searched with the learned potential OrbMol-v2, and then with DFT. Each ion was relaxed in its likely spins, first in def2-SVP, from the neutral's structure, from forms that the potential proposed and, with up to 8 atoms, from stretched and bent ones. It's the lowest form that any start reached, even if its bonds changed. Other isomers weren't searched for, and may lie lower. dmae⁺ was also given a start with a hydrogen moved on to its N. For BMe2(dmae)⁺ and dmae⁺, a low form with other bonds that the search had passed over was then tried in ωB97M-V. Whatever its spin, such a further form is given only if, with the shared terms, it's over 0.05 eV below the first in ωB97M-V, and below it in another functional too.", "energies": "Differences of single points on those structures, with all electrons and scalar relativity (X2C), in x2c-TZVPPall with diffuse s, p and d functions (on H, x2c-TZVPall with a diffuse s). Each electronic state is the lowest found in ωB97X-D3(BJ), and the other methods start from it. Open shells are unrestricted, and so is a singlet where that was found to lower it. The main method is ωB97M-V, whose VV10 term is added after convergence, and B2GP-PLYP is a double hybrid. Each species has the spin that is lowest in ωB97M-V, unless all three other functionals put another lower. PBE0, and r²SCAN more so, tend to spread a hole or an extra electron too widely, which makes such ions too stable. An anion counts only if it holds its electron, in ωB97M-V and at its own structure, since the energy of one that doesn't depends on the basis.", "CCSD(T)": "On BHandHLYP's determinant of the same state, in x2c-QZVPPall with diffuse s to f functions (on H, x2c-TZVPPall with diffuse s and p). The empty orbitals are cut to the natural ones with fillings over about 10⁻⁴, and MP2 adds the rest. The valence is correlated, with the outer core of groups 1 to 12 and the filled d shell of groups 13 and 14. It isn't extrapolated to a complete basis.", "shared_terms": "Every method's value includes the same spin–orbit shift, from two-component X2C with Boettger's screening, in a split-valence basis, with 30% exact and 70% non-collinear Slater exchange, whose spin part is scaled where a transition metal's spin would otherwise change. In tests that scaling itself lowered a state by up to 0.14 eV (2% of an ionisation energy), and which states had it isn't recorded. The shift can also miss much of a degenerate level's lowering, which matters most in small radicals of heavy metals. Adiabatic values and thresholds are for 0 K, with the same unscaled zero-point energies. Vertical ones have none. An affinity is positive where the anion lies below the neutral.", "neutrals_whose_search_was_refined_in_PBE0-D3(BJ)_in_dft": ["BMe2(dmae)", "CH3", "BMe2", "dmae"]}, "checks_against_measurements": ["On 58 measured vertical ionisation energies of main-group molecules (all closed-shell, and mostly halides, hydrides and organics), ωB97M-V is off by a mean of 0.14 eV (1.3%), which passes the limit of 3% that was set beforehand, as do its trends. It had no case like this one, so this counts as unchecked.", "On 34 measured adiabatic ionisation energies of main-group molecules (mostly small hydrides, halides and alkyls, and none of Ga, In, Sn or Zn), ωB97M-V is off by a mean of 0.16 eV (1.6%), which passes the limit of 3% that was set beforehand, as do its trends. It had no case like this one, so this counts as unchecked.", "On 16 measured thresholds of dissociative ionisation (of halomethanes, three hydrides and three carbonyls), ωB97M-V is off by a mean of 0.25 eV (2.1%), which passes the limit of 3% that was set beforehand, as do its trends. It had no case like this one, so this counts as unchecked.", "Vertical affinities and the other thresholds have no check of their own."], "check_of_the_search": "120 of these molecules, of up to 25 atoms, were drawn at random and calculated again from other starts, with twice the search. Of 63 main-group ones, 59 kept their ionisation energies and adiabatic affinity within 0.05 eV (about 0.5% of an ionisation energy), and in 1 a value changed by over 0.2 eV or only one search found the ion. Of 57 with a transition metal, 54 kept their ionisation energies and adiabatic affinity within 0.05 eV (about 0.5% of an ionisation energy), and in none a value changed by over 0.2 eV or only one search found the ion.", "check_in_a_second_code": "Psi4 1.11 repeated ωB97M-V's single points for 56 small molecules drawn at random, from its own first guess and with no search for the electronic state. Of 99 adiabatic ionisation energies and affinities, 88 agree within 0.02 eV (about 0.2% of an ionisation energy, or 1% of an affinity), and 9 differ by over 0.1 eV. In 8 of those Psi4's total energies are the higher, as they would be if it stopped in a higher state. The median difference is 0.3 meV. ", "ionisation": {"vertical_ionisation_energy": {"eV": {"ωB97M-V": 8.56, "PBE0-D3(BJ)": 8.3, "r²SCAN-D4": 8.12, "B2GP-PLYP-D3(BJ)": 8.68, "CCSD(T)": 8.74}, "agreement": "They agree on its sign, and span 0.62 eV (7% of ωB97M-V's).", "of_which_eV": {"spin–orbit": 0.0}}, "adiabatic_ionisation_energy": {"the_ion_is": "loosely held pieces", "eV": {"ωB97M-V": 7.66, "PBE0-D3(BJ)": 7.58, "r²SCAN-D4": 7.47, "B2GP-PLYP-D3(BJ)": 7.55, "CCSD(T)": 7.71}, "agreement": "They agree on its sign, and span 0.24 eV (3% of ωB97M-V's).", "of_which_eV": {"zero-point": -0.12, "spin–orbit": 0.0}}, "the_ion's_relaxation_from_the_neutral's_structure_in_ωB97M-V_eV": -0.78, "the_orbital_that_is_emptied_in_ωB97M-V": {"percent_on": {"O 2p": 50, "C 2p": 29, "H 1s": 9, "B 2p": 4}, "rms_radius_Å": 1.7, "without_that_electron_it_is_a": "doublet"}, "notes": ["BMe2(dmae)⁺ has 1 stretched or broken B–C bond (3.08 Å). Without the long bond, its pieces are C5H13BNO (Hirshfeld charge +0.92) and CH3 (Hirshfeld charge +0.08).", "A spectrum is unlikely to show the adiabatic value, since that form is so unlike the neutral, and a barrier may lie between them.", "In ωB97M-V a doublet form of BMe2(dmae)⁺ with the neutral's bonds lies 0.18 eV higher at 0 K, and gives an ionisation energy of 7.84 eV."]}, "attachment": {"notes": ["At the neutral's structure, BMe2(dmae)⁻ isn't bound in these calculations, so no vertical affinity is given.", "No form of BMe2(dmae)⁻ was found that holds its electron and lies less than 1 eV above BMe2(dmae), in ωB97X-D3(BJ) and without zero-point energy.", "With its dipole of 4.9 D in ωB97M-V, the neutral may hold an electron very weakly at its own structure, farther out than these bases reach."]}, "breaking": {"a_threshold_is": "The least energy that an electron has to bring, for two parts at rest in their lowest forms. An ion can appear later than that, since no barrier or rate of breaking is calculated, and attachment happens only at the molecule's resonances, which aren't calculated either. A negative threshold means that the step gives out energy. To break a bond into neutrals or an ion pair, an electron usually has to excite the molecule first, which can take several eV more than the energy given. Only the breaks that are listed were calculated, and another, such as one within a ligand or the loss of H2 or HX, may need less.", "breaks": [{"parts": [{"species": "BMe(dmae)", "name": "(2-dimethylaminoethoxo)(methyl)boron", "spins": {"BMe(dmae)": "doublet", "BMe(dmae)⁺": "singlet", "BMe(dmae)⁻": "singlet"}, "in_ωB97M-V_eV": {"adiabatic ionisation energy": 3.59, "adiabatic electron affinity, to BMe(dmae)⁻ (rearranged)": -0.15}, "notes": ["BMe(dmae)⁻ has 1 stretched or broken B–N bond (3.93 Å).", "In the search's def2-SVP, the lowest form with the neutral's bonds is a triplet 2.1 eV higher, which may not be a minimum."]}, {"species": "CH3", "name": "methyl radical", "spins": {"CH3": "doublet", "CH3⁺": "singlet", "CH3⁻": "singlet"}, "in_ωB97M-V_eV": {"adiabatic ionisation energy": 9.74, "adiabatic electron affinity": 0.05}}], "thresholds": [{"bond dissociation energy at 0 K": "BMe2(dmae) → BMe(dmae) + CH3", "eV": {"ωB97M-V": 4.21, "PBE0-D3(BJ)": 3.93, "r²SCAN-D4": 3.72, "B2GP-PLYP-D3(BJ)": 4.02, "CCSD(T)": 4.11}, "agreement": "They agree on its sign, and span 0.49 eV (12% of ωB97M-V's).", "of_which_eV": {"zero-point": -0.25, "spin–orbit": 0.0}}, {"dissociative ionisation": "e⁻ + BMe2(dmae) → BMe(dmae)⁺ + CH3 + 2 e⁻", "eV": {"ωB97M-V": 7.8, "PBE0-D3(BJ)": 7.73, "r²SCAN-D4": 7.61, "B2GP-PLYP-D3(BJ)": 7.66, "CCSD(T)": 7.84}, "agreement": "They agree on its sign, and span 0.23 eV (3% of ωB97M-V's).", "of_which_eV": {"zero-point": -0.18, "spin–orbit": 0.0}, "dissociation_energy_of_BMe2(dmae)⁺_into_these_in_ωB97M-V_eV": 0.14}, {"dissociative ionisation": "e⁻ + BMe2(dmae) → BMe(dmae) + CH3⁺ + 2 e⁻", "eV": {"ωB97M-V": 13.94, "PBE0-D3(BJ)": 13.93, "r²SCAN-D4": 13.88, "B2GP-PLYP-D3(BJ)": 13.8, "CCSD(T)": 13.92}, "agreement": "They agree on its sign, and span 0.14 eV (1% of ωB97M-V's).", "of_which_eV": {"zero-point": -0.21, "spin–orbit": 0.0}, "dissociation_energy_of_BMe2(dmae)⁺_into_these_in_ωB97M-V_eV": 6.28}, {"dissociative attachment": "e⁻ + BMe2(dmae) → BMe(dmae)⁻ (rearranged) + CH3", "eV": {"ωB97M-V": 4.36, "PBE0-D3(BJ)": 4.35, "r²SCAN-D4": 4.14, "B2GP-PLYP-D3(BJ)": 4.32, "CCSD(T)": 4.31}, "agreement": "They agree on its sign, and span 0.22 eV (5% of ωB97M-V's).", "of_which_eV": {"zero-point": -0.39, "spin–orbit": 0.0}}, {"dissociative attachment": "e⁻ + BMe2(dmae) → BMe(dmae) + CH3⁻", "eV": {"ωB97M-V": 4.15, "PBE0-D3(BJ)": 4.01, "r²SCAN-D4": 3.85, "B2GP-PLYP-D3(BJ)": 4.07, "CCSD(T)": 4.06}, "agreement": "They agree on its sign, and span 0.30 eV (7% of ωB97M-V's).", "of_which_eV": {"zero-point": -0.28, "spin–orbit": 0.0}}, {"ion pair": "e⁻ + BMe2(dmae) → BMe(dmae)⁺ + CH3⁻ + e⁻", "eV": {"ωB97M-V": 7.75, "PBE0-D3(BJ)": 7.8, "r²SCAN-D4": 7.74, "B2GP-PLYP-D3(BJ)": 7.71, "CCSD(T)": 7.79}, "agreement": "They agree on its sign, and span 0.09 eV (1% of ωB97M-V's).", "of_which_eV": {"zero-point": -0.21, "spin–orbit": 0.0}}]}, {"parts": [{"species": "BMe2", "name": "dimethylboron", "spins": {"BMe2": "doublet", "BMe2⁺": "singlet", "BMe2⁻": "singlet"}, "in_ωB97M-V_eV": {"adiabatic ionisation energy": 5.87, "adiabatic electron affinity": 0.06}}, {"species": "dmae", "name": "2-dimethylaminoethoxyl radical", "spins": {"dmae": "doublet", "dmae⁺": "singlet", "dmae⁻": "singlet"}, "in_ωB97M-V_eV": {"adiabatic ionisation energy, to dmae⁺ (rearranged)": 4.69, "adiabatic electron affinity": 1.74}, "notes": ["dmae⁺ has 1 stretched or broken C–H bond (2.31 Å) and 1 new N–H contact at a bonding distance (1.03 Å).", "In the search's def2-SVP, the lowest form with the neutral's bonds is a triplet 3.1 eV higher, which may not be a minimum."]}], "thresholds": [{"bond dissociation energy at 0 K": "BMe2(dmae) → BMe2 + dmae", "eV": {"ωB97M-V": 5.97, "PBE0-D3(BJ)": 5.6, "r²SCAN-D4": 5.34, "B2GP-PLYP-D3(BJ)": 5.95, "CCSD(T)": 6.1}, "agreement": "They agree on its sign, and span 0.76 eV (13% of ωB97M-V's).", "of_which_eV": {"zero-point": -0.31, "spin–orbit": 0.0}}, {"dissociative ionisation": "e⁻ + BMe2(dmae) → BMe2⁺ + dmae + 2 e⁻", "eV": {"ωB97M-V": 11.84, "PBE0-D3(BJ)": 11.67, "r²SCAN-D4": 11.45, "B2GP-PLYP-D3(BJ)": 11.94, "CCSD(T)": 12.17}, "agreement": "They agree on its sign, and span 0.72 eV (6% of ωB97M-V's).", "of_which_eV": {"zero-point": -0.31, "spin–orbit": 0.0}, "dissociation_energy_of_BMe2(dmae)⁺_into_these_in_ωB97M-V_eV": 4.18}, {"dissociative ionisation": "e⁻ + BMe2(dmae) → BMe2 + dmae⁺ (rearranged) + 2 e⁻", "eV": {"ωB97M-V": 10.66, "PBE0-D3(BJ)": 10.49, "r²SCAN-D4": 10.41, "B2GP-PLYP-D3(BJ)": 10.5, "CCSD(T)": 10.7}, "agreement": "They agree on its sign, and span 0.29 eV (3% of ωB97M-V's).", "of_which_eV": {"zero-point": -0.18, "spin–orbit": 0.0}, "dissociation_energy_of_BMe2(dmae)⁺_into_these_in_ωB97M-V_eV": 3.0}, {"dissociative attachment": "e⁻ + BMe2(dmae) → BMe2⁻ + dmae", "eV": {"ωB97M-V": 5.92, "PBE0-D3(BJ)": 5.71, "r²SCAN-D4": 5.49, "B2GP-PLYP-D3(BJ)": 5.99, "CCSD(T)": 5.93}, "agreement": "They agree on its sign, and span 0.50 eV (8% of ωB97M-V's).", "of_which_eV": {"zero-point": -0.36, "spin–orbit": 0.0}}, {"dissociative attachment": "e⁻ + BMe2(dmae) → BMe2 + dmae⁻", "eV": {"ωB97M-V": 4.24, "PBE0-D3(BJ)": 4.03, "r²SCAN-D4": 3.84, "B2GP-PLYP-D3(BJ)": 4.13, "CCSD(T)": 4.26}, "agreement": "They agree on its sign, and span 0.42 eV (10% of ωB97M-V's).", "of_which_eV": {"zero-point": -0.36, "spin–orbit": 0.0}}, {"ion pair": "e⁻ + BMe2(dmae) → BMe2⁺ + dmae⁻ + e⁻", "eV": {"ωB97M-V": 10.11, "PBE0-D3(BJ)": 10.11, "r²SCAN-D4": 9.95, "B2GP-PLYP-D3(BJ)": 10.12, "CCSD(T)": 10.33}, "agreement": "They agree on its sign, and span 0.38 eV (4% of ωB97M-V's).", "of_which_eV": {"zero-point": -0.36, "spin–orbit": 0.0}}]}], "notes": ["In ωB97M-V the lowest dissociative ionisation here is e⁻ + BMe2(dmae) → BMe(dmae)⁺ + CH3 + 2 e⁻, at 7.80 eV. It's the lowest in the other methods too.", "In ωB97M-V the lowest dissociative attachment here is e⁻ + BMe2(dmae) → BMe(dmae) + CH3⁻, at 4.15 eV. Another is lower in r²SCAN-D4."]}, "structures": [{"species": "BMe2(dmae)", "spin": "singlet", "in_ωB97X-D3(BJ)": {"parts": [{"part": "B", "count": 1, "Hirshfeld_charge_e": 0.1}, {"part": "Me", "count": 1, "distances_Å": {"B–C": 1.608}, "Hirshfeld_charge_e": -0.13}, {"part": "Me", "count": 1, "distances_Å": {"B–C": 1.623}, "Hirshfeld_charge_e": -0.14}, {"part": "dmae", "count": 1, "distances_Å": {"B–O": 1.467, "B–N": 1.73}, "Hirshfeld_charge_e": 0.16}], "angles_degrees": {"C–B–C": [114], "C–B–N": [108, 111], "C–B–O": [113, 115], "N–B–O": [96]}, "zero_point_energy_eV": 6.178, "atoms_Å": "B 0.000 0.000 0.000; C 0.732 0.334 1.392; H 0.403 -0.299 2.232; H 1.834 0.271 1.326; H 0.503 1.375 1.675; C 0.320 1.070 -1.177; H -0.163 2.020 -0.890; H -0.071 0.818 -2.178; H 1.395 1.293 -1.289; O -1.423 -0.314 0.172; C -1.890 -1.092 -0.894; C -0.672 -1.831 -1.506; N 0.456 -1.566 -0.577; C 1.762 -1.622 -1.250; C 0.428 -2.535 0.539; H -2.645 -1.808 -0.522; H -2.376 -0.479 -1.677; H -0.825 -2.915 -1.623; H -0.404 -1.414 -2.484; H 1.973 -2.642 -1.611; H 2.542 -1.320 -0.537; H 1.769 -0.925 -2.096; H 1.253 -2.317 1.228; H -0.522 -2.426 1.077; H 0.532 -3.561 0.152"}}, {"species": "BMe2(dmae)⁺", "spin": "doublet", "⟨S²⟩_in_ωB97M-V": 0.75, "starts_relaxed": {"by the learned potential": 22, "by DFT": 3}, "in_ωB97X-D3(BJ)": {"parts": [{"part": "B", "count": 1, "Hirshfeld_charge_e": 0.26, "Hirshfeld_spin": 0.02}, {"part": "Me", "count": 1, "distances_Å": {"B–C": 1.548}, "Hirshfeld_charge_e": 0.03, "Hirshfeld_spin": 0.01}, {"part": "Me", "count": 1, "distances_Å": {"B–C": 3.075}, "Hirshfeld_charge_e": 0.08, "Hirshfeld_spin": 0.92}, {"part": "dmae", "count": 1, "distances_Å": {"B–O": 1.339, "B–N": 1.576}, "Hirshfeld_charge_e": 0.62, "Hirshfeld_spin": 0.05}], "angles_degrees": {"C–B–C": [91], "C–B–N": [98, 124], "C–B–O": [88, 128], "N–B–O": [108]}, "zero_point_energy_eV": 6.055, "atoms_Å": "B 0.000 0.000 0.000; C 0.903 0.771 0.992; H 1.024 0.191 1.924; H 1.913 0.964 0.600; H 0.442 1.731 1.267; C 0.612 2.037 -2.221; H -0.285 2.405 -1.718; H 0.535 1.686 -3.254; H 1.593 2.319 -1.831; O -1.303 0.186 -0.243; C -1.841 -0.772 -1.169; C -0.616 -1.408 -1.824; N 0.453 -1.296 -0.774; C 1.821 -1.239 -1.362; C 0.366 -2.430 0.204; H -2.463 -1.490 -0.614; H -2.475 -0.248 -1.897; H -0.752 -2.455 -2.129; H -0.284 -0.816 -2.687; H 2.000 -2.150 -1.949; H 2.556 -1.171 -0.550; H 1.896 -0.353 -2.004; H 1.093 -2.265 1.008; H -0.646 -2.474 0.628; H 0.593 -3.370 -0.317"}}], "run_times": ["ωB97X-D3(BJ) relaxations of a neutral species, with its vibrations, and its single points in four functionals and with spin–orbit coupling, and its ions at that structure, its Hartree–Fock orbitals and its dipole in small fields, in PySCF, 3 runs (16 to 25 atoms): 694 to 1,073 s each on 8 vCPUs (AMD EPYC).", "CCSD(T) in a quadruple-zeta basis, in PySCF, 8 runs (21 to 25 atoms): 1,127 to 17,430 s each on 32 vCPUs (AMD EPYC, Intel Xeon).", "search over the ions' shapes, conformers and spins, with the learned potential OrbMol-v2, 5 runs (4 to 25 atoms): 24 to 151 s each on 4 vCPUs (AMD EPYC).", "ωB97X-D3(BJ) relaxations of a cation, with its vibrations, and its single points in four functionals and with spin–orbit coupling, in PySCF, 4 runs (16 to 25 atoms): 469 to 1,013 s each on 8 vCPUs (AMD EPYC, Intel Xeon).", "ωB97X-D3(BJ) relaxations of an anion, in PySCF (25 atoms): 124 s on 8 vCPUs (AMD EPYC).", "search over shapes, conformers and spins, with the learned potential OrbMol-v2 (21 atoms): 45 s on 4 vCPUs (AMD EPYC).", "ωB97X-D3(BJ) relaxations of an anion, with its vibrations, and its single points in four functionals and with spin–orbit coupling, in PySCF, 2 runs (16 to 21 atoms): 386 to 976 s each on 8 vCPUs (AMD EPYC).", "ωB97X-D3(BJ) relaxations of a neutral species, with its vibrations, and its single points in four functionals and with spin–orbit coupling, and its ions at that structure, its Hartree–Fock orbitals and its dipole in small fields, in PySCF, 2 runs (4 to 9 atoms): 35 to 290 s each on 4 vCPUs (AMD EPYC).", "CCSD(T) in a quadruple-zeta basis, in PySCF, 6 runs (4 to 9 atoms): 9 to 128 s each on 4 vCPUs (AMD EPYC, Intel Xeon).", "ωB97X-D3(BJ) relaxations of a cation, with its vibrations, and its single points in four functionals and with spin–orbit coupling, in PySCF, 2 runs (4 to 9 atoms): 17 to 160 s each on 4 vCPUs (AMD EPYC).", "ωB97X-D3(BJ) relaxations of an anion, with its vibrations, and its single points in four functionals and with spin–orbit coupling, in PySCF, 2 runs (4 to 9 atoms): 29 to 258 s each on 4 vCPUs (AMD EPYC).", "CCSD(T) in a quadruple-zeta basis, in PySCF, 6 runs (16 atoms): 295 to 1,180 s each on 16 vCPUs (AMD EPYC, Intel Xeon).", "ωB97X-D3(BJ) relaxations of a cation, with a single point in ωB97M-V, in PySCF (16 atoms): 28 s on 4 vCPUs (AMD EPYC)."]}